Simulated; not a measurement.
{"formula": "CsK2Ag3Bi2", "space_group": "R-3m", "property": "lattice thermal conductivity", "of": {"temperature_K": 300}, "method": {"name": "the phonons' Boltzmann equation with three-phonon, four-phonon and isotope scattering, and wave-like tunnelling between branches, on forces from r²SCAN+rVV10", "program": "The DFT code, phono3py 4.13 and FourPhonon 1.3, with our own scripts for the force constants", "known_error": "In our tests near 300 K, some in PBEsol, crystals that were too anharmonic for this method or had imaginary modes came out at 0.3 to 4 times the measured value."}, "notes": ["Cs and K are ordered here on sites with like surroundings, over which a real sample may mix them at random. The conductivity is the ordered model's. Scattering by disorder is left out, so the disordered alloy's may be several times lower, above all where it mixes unlike masses.", "Wavevectors q are in the reciprocal axes of the conventional cell.", "The vibrations are calculated without spin–orbit coupling, which can shift them with such heavy atoms.", "The remaining notes are on the crystal's structure and ground state.", "The gap in r²SCAN+rVV10 is typically 20 to 30% too narrow, by our tests.", "With spin–orbit coupling a gap in r²SCAN+rVV10 is usually too narrow, so it needn't be nearer the real one than the gap without."], "caution": "Some of these results are doubtful; see the notes after them.", "structure": {"cell": {"a": 6.249, "c": 23.286}, "sites": [["Cs", "3a", 0, 0, 0], ["K", "6c", 0, 0, 0.4166], ["Ag", "9d", 0.5, 0, 0.5], ["Bi", "6c", 0, 0, 0.2581]], "relaxed_in": "r²SCAN+rVV10", "starting_structure": "a calculated one from the Open Quantum Materials Database"}, "values": {"conductivity_W_per_m_K": null}, "ground_state": {"method": "r²SCAN+rVV10", "program": "dft", "energy_above_hull_meV_per_atom": 0, "magnetic_order": "none"}, "notes_on_the_results": {"notes": ["The conductivity isn't settled, since at 300 K the calculated widths of its phonons are on average 8.4% of their frequencies, and we trust this perturbation theory only up to 8%. Without four-phonon scattering, whose calculated rates are unsure once they are so high, the mean width would be 2.4%. The fitted force constants give no imaginary phonon.", "The solution itself came to 0.43 W/(m K), as a mean over directions. That and the figures below may be far off, and count as no values. In our tests, crystals that were too anharmonic mostly came out at 0.4 to 0.9 times their measured conductivities, but CuI at 4 times. The force constants were fitted to the forces in 108 randomly displaced supercells, with Born charges found by perturbation theory with r²SCAN.", "By direction, the solution came to 0.44 W/(m K) in the plane of a and b, and 0.42 along c.", "The heat capacity is 1.24 MJ/(m³ K). In displacements as large as classical thermal motion's, the cubic forces are 26% of the harmonic ones. The strongest bonds set that figure, which says little of a loosely held atom. Over all the modes, most of which carry little heat, the phonons' widths are on average 8.4% of their frequencies, and would be 2.4% without four-phonon scattering. Four-phonon collisions make 23% of the scattering of those that carry the heat.", "Half of the heat is carried by phonons below 20 cm⁻¹, and nine tenths below 79, in a spectrum that reaches 182 and whose widest gap runs from 122 to 147. Half is carried by free paths of over 14 nm, in modes that hold 0.71% of the heat capacity. Half is carried by phonons that are faster than 1.3 km/s, and half by those that live longer than 9.5 ps. These medians follow whichever modes still carry the heat, so more scattering can raise them.", "By frequency, in steps of 10 cm⁻¹ from zero, the shares of the heat are 10, 40, 22, 10, 2, 1, 2, 3, 2 and 3%, with 4% above 100. By branch, counted from the lowest at each wavevector, the first 6 carry 20, 33, 29, 2, 0 and 0%, and the other 18 together 16%.", "These are the 8 modes with the largest shares of the heat on this mesh of 1,521 wavevectors, each with its number of equivalent wavevectors, its frequency, speed and lifetime, and their joint share: branch 3 at q = (1/13, 0, 0), ×6, 12 cm⁻¹, 2.4 km/s, 45 ps, 7.8%; branch 2 at q = (1/13, 0, 1/3), ×6, 11 cm⁻¹, 1.6 km/s, 48 ps, 3.0%; branch 2 at q = (1/13, 0, 0), ×6, 8 cm⁻¹, 1.6 km/s, 38 ps, 3.0%; branch 3 at q = (0, 1/13, 1/3), ×6, 18 cm⁻¹, 2.4 km/s, 18 ps, 2.8%; branch 3 at q = (0, 0, 1/3), ×2, 11 cm⁻¹, 2.2 km/s, 47 ps, 2.6%; branch 3 at q = (1/13, 0, 1/3), ×6, 16 cm⁻¹, 2.3 km/s, 16 ps, 2.2%; branch 2 at q = (1/13, 1/13, 1/3), ×12, 13 cm⁻¹, 1.5 km/s, 20 ps, 1.9%; branch 3 at q = (1/13, 1/13, 1/3), ×12, 23 cm⁻¹, 2.1 km/s, 9.1 ps, 1.8%. The modes nearest Γ also stand for the longer waves that the mesh misses, so their shares, and those of the lowest frequencies, depend on the mesh. The four-phonon rates are sampled at random, so the lifetime and share of a mode that is scattered mostly that way can be far off.", "It would be 42% higher without four-phonon scattering, the same with one isotope of each element, and the same by relaxation times. Tunnelling between modes gives 14% of it, or 0.06 W/(m K), which is left out of the shares of the heat above. Our own correction for the longest sound waves, which phono3py's mesh samples poorly, gives 11% of the conductivity. In grains of 100 nm, whose walls scatter every phonon, it is 0.36 W/(m K), or 84% as much. That includes 0.06 W/(m K) of tunnelling, which was calculated again with the walls' scattering added to the modes' widths. Of the heat in those grains, tunnelling aside, half is carried below 23 cm⁻¹ and nine tenths below 84, and the lowest three branches carry 78%. With tunnelling, the conductivity within such a grain is 0.36 W/(m K) along a, 0.36 along b and 0.34 along c. Tunnelling isn't calculated again for the mean values without four-phonon scattering and with one isotope of each element, but is held at 0.06 W/(m K).", "By the fitted force constants, the lowest optical mode at Γ is 47 cm⁻¹, moving the atoms mostly along c, with 78% of its kinetic energy on Cs and 16% on Bi; and the lowest mode of the waves that double the cell, at q = (0, 0, 3/2), is 26 cm⁻¹, moving the atoms mostly perpendicular to c, with 48% of its kinetic energy on Bi and 45% on Ag. Under 40 cm⁻¹ the fit can be off by tens of cm⁻¹, and can hide a weak instability. A mode can be low because its atoms are heavy, so these shares needn't show which atom is held most loosely.", "At 300 K its phonons are strongly damped. Heat then also shifts their frequencies, which is left out, and can change the value by a third or more.", "A separate calculation of its harmonic spectrum, by frozen waves, found no imaginary mode at its own wavevectors."]}, "run_times": {"this_property": ["Drawing of randomly displaced supercells: 2 s on 4 vCPUs (Intel Xeon).", "r²SCAN+rVV10 single point, 96 runs: from 6 s (40 atoms, 4 k-points) to 42 s (40 atoms, 12 k-points) on 16 vCPUs, summing to 28 min.", "r²SCAN+rVV10 single point, 16 runs (24 atoms): from 25 s to 44 s (both of those: 2×2×2 k-mesh) on 4 vCPUs (Intel Xeon), summing to 8.4 min.", "r²SCAN DFPT permittivity and Born charges with their ground state (8 atoms, 108 k-points, 864-point k-mesh for the density and further k-points of its own for the field's response): 4.7 min on 16 vCPUs (Intel Xeon).", "phono3py and FourPhonon, phonon Boltzmann transport with three-phonon scattering and randomly sampled four-phonon processes, after a fit of force constants to given forces (8 atoms, 1,521 three-phonon q-points): 3.3 min on 16 vCPUs (Intel Xeon).", "Together these used 10 vCPU-hours."]}}